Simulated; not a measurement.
{"subject": "A step of wet etching: the Si–Si bond of Si(SiH₃)(OH)₂–SiH₃, attacked in water by HF₂⁻, with 2 further water molecules", "context": "The cluster is a free molecule that stands for one site of silicon, with no lattice to hold it. The etchant is met in buffered and dilute HF. Clusters and etchants are crossed systematically, so this needn't be a workable etch, and one step's rate isn't a film's etch rate.", "cluster_smiles": "O[Si:1](O)([SiH3])[SiH3:2]", "etchant_smiles": "[F-:3].F", "numbered_atoms": "1 is the centre, 2 leaves it, and 3 or an atom like it attacks. Protons on N, O, S and halogens are free to move, so the names are of the starting forms.", "total_charge": -1, "method": {"search": "A learned potential (OrbMol-v2), with a correction for the solvent that we fitted to DFT, searched at random for the complexes, intermediates and saddles, with protons passing directly or by way of the other molecules. It kept only paths on which the named etchant breaks the named bond, though a water may bind the centre too, and which leave the cluster's other bonds whole. So an attack by another of the molecules, on another bond or on a capping group may be faster. Most of that search ran on a quicker network that we taught to copy the potential, which then refined the lowest. All structures are closed shells, so no path by way of radicals, or of the solid's own electrons and holes, was searched.", "structures_and_vibrations": "B3LYP-D4 in PySCF, in a C-PCM continuum of water with SMD's radii (but at least 2 Å for metals), then converged the lowest candidates, followed each saddle downhill to both its ends by relaxations in short steps, and gave the vibrations, by differences of its forces. Its basis is def2-SVP on H to F, and def2-TZVP on heavier atoms without the main groups' f functions, with diffuse functions on N, chalcogens and halogens. Every structure, vibration and energy here is from DFT or beyond. ", "energies": "Final energies are single points by PySCF, in the def2-TZVPD basis with density fitting, in SMD's continuum of water at 25 °C, with SMD18's radii for Br and I and at least 2 Å for each metal. Elements past Kr have def2's scalar-relativistic core potentials, and there is no other relativity, no spin–orbit coupling and no counterpoise correction. The second continuum is C-PCM, with 1.2 times the van der Waals radii (1.32 Å for H, and at least 2.4 Å for metals) and no surface tensions. The values in a vacuum are on the same structures. There most ions with two or more negative charges don't bind their last electrons, which only the basis holds in. CCSD(T) is a composite estimate of its basis limit in a vacuum, with ωB97M-V's solvation energy added: Hartree–Fock in quadruple zeta, MP2's correlation extrapolated from triple and quadruple zeta (both by PySCF), and Psi4's DLPNO-CCSD(T) less its local MP2 in triple zeta, with its normal cut-offs, but for a tight one on pairs and looser ones on triples. The bases are jun-cc-pV(n+d)Z for H, B to F and Al to Cl, cc-pwCVnZ for the d block, and aug-cc-pwCVnZ less its highest diffuse shell for the heavier p block, with core potentials from Cu on. The d block's outer cores and the heavier p block's d shells are correlated, and other cores are frozen. On 14 small reactions of ours, the local approximation was 0.014 eV (0.6% of their mean size) from canonical CCSD(T) on average, and at most 0.04 eV (3%), and bound every complex a little too weakly.", "charges_and_bond_orders": "Charges, Wiberg's bond orders (both in intrinsic atomic orbitals) and frontier levels are ωB97M-V's in SMD. Atoms are numbered by their lines in that point's own structure, and angles are in degrees.", "free_energies": "A free energy adds to each method's energy the zero-point and thermal terms of a rigid rotor and harmonic oscillator, with Grimme's free-rotor entropy for soft modes, at 1 mol/L. Each state is the lowest arrangement that was found for it, with no symmetry number or entropy of conformers, so values are for one bond. Changes of conformer and of hydrogen bonds, the moves of protons away from an intermediate's centre or within the reactants' and products' complexes, and a metal's uptake of water are all taken to be fast.", "barriers_and_rates": "The barrier is the largest rise in free energy along the path, from the separate reactants, their complex, or any intermediate that is reached before that rise's top. B3LYP-D4, with estimated thermal terms, judges which minima off the path are so reached. But where such a minimum seemed deep enough to raise the barrier, and its way in lay within about 30 kJ/mol of that top, ωB97M-V at 25 °C settles it for all methods. Every method's barrier is along the path that is lowest by ωB97M-V, which needn't be its own lowest. Rates are Eyring's, with no tunnelling or recrossing. The continuum is that of pure water at 25 °C at every temperature, which is a rough stand-in for a hot or concentrated bath, and its own entropy is counted in the energy. Bringing molecules together costs a gas's entropy here, so a barrier from the separate reactants probably grows too fast with temperature, by roughly 15 kJ/mol in 100 K, and these rates give no reliable activation energy."}, "known_errors": "These calculations missed their check against measurements, in every method. On 31 measured rates of molecules in water, ωB97M-V's barriers are 13 kJ/mol (17%) off on average, which is over a hundredfold in rate. It orders 49 of 53 clearly different pairs of molecules' rates rightly, but its differences are about as far off as the measured ones are large. Against 19 etch rates of Si, Ge and their compounds, each taken as one site's barrier, it's 27 kJ/mol (30%) off, and orders only 16 of 21 clear pairs rightly, so it doesn't predict selectivities. Its 22 activation energies are 30 kJ/mol (51%) too low on average. No molecule tested an oxidation, fluoride's attack on Si, or any bond of Si or Ge but Si–O, and nothing tested HfO₂, ZrO₂, a low-k film or any III–V compound but AlN. For Si–Si and Si–H bonds, ωB97M-V's barriers are 4 kJ/mol (5%) off on average against five etch rates of silicon, in baths with no oxidant. In our own tests, three new searches in place of the one, with an earlier and less thorough way of following them up, moved 102 barriers by 4 kJ/mol (6%) on average, 13 of them by over 10, and by at most 26. Converging and vibrating the structures again in a triple-zeta basis on every atom moved 21 smaller cases' barriers by 1.2 kJ/mol (1.4%) on average, and by at most 4. The forces leave out the grid's response. Adding it, on a finer grid, moved 34 structures' free energies by 0.3 kJ/mol on average (0.4% of a typical barrier), and by at most 3.", "separate_reactants": {"about": "The zero of every level is the cluster alone at 1 mol/L, and the etchant together with its waters at 1 mol/L, each in the continuum. The etchant's waters are arranged as in a further search, for forms with fewer hydrogen bonds, whose softer vibrations lower the free energy. ", "cluster": {"centre": "Si2", "centre's_charge": 1.08, "centre's_neighbours": [{"atoms": "Si2–Si5", "group": "SiH₃, which leaves", "length_ang": 2.353, "bond_order": 0.93, "charge": 0.33}, {"atoms": "Si2–O1", "group": "OH", "length_ang": 1.664, "bond_order": 0.75, "charge": -0.91, "hydrogen_bonds_accepted": 0, "angle_from_the_leaving_atom": 111}, {"atoms": "Si2–O3", "group": "OH", "length_ang": 1.664, "bond_order": 0.75, "charge": -0.91, "hydrogen_bonds_accepted": 0, "angle_from_the_leaving_atom": 104}, {"atoms": "Si2–Si4", "group": "SiH₃", "length_ang": 2.353, "bond_order": 0.93, "charge": 0.33, "angle_from_the_leaving_atom": 115}], "highest_filled_eV": -9.265, "lowest_empty_eV": 0.773}, "etchant_with_its_waters": {"molecules": "HF₂⁻ + 2 H₂O", "highest_filled_eV": -11.267, "imaginary_modes_counted_as_real_per_cm": ["16i", "4i"]}}, "mechanism": "associative: the centre takes a new group, and the bond breaks afterwards", "lowest_path_found": [{"point": "the reactants' complex", "molecules": "Si₃H₈O₂ + HF₂⁻ + 2 H₂O", "free_energy_at_25_C_kJ_per_mol": {"ωB97M-V": 19.6, "PBE0-D3(BJ)": 14.9, "r²SCAN-D4": 11.2, "LC-ωPBE-D3(BJ)": 22.3, "CCSD(T)": 22.2, "ωB97M-V in C-PCM": 15.0}, "energy_without_thermal_terms_by_ωB97M-V_kJ_per_mol": -49.6, "centre": "Si2", "centre's_charge": 1.08, "centre's_neighbours": [{"atoms": "Si2–Si5", "group": "SiH₃, which leaves", "length_ang": 2.362, "bond_order": 0.91, "charge": 0.28}, {"atoms": "Si2–O1", "group": "OH", "length_ang": 1.653, "bond_order": 0.77, "charge": -0.94, "hydrogen_bonds_accepted": 0, "angle_from_the_leaving_atom": 110}, {"atoms": "Si2–O3", "group": "OH", "length_ang": 1.655, "bond_order": 0.77, "charge": -0.94, "hydrogen_bonds_accepted": 0, "angle_from_the_leaving_atom": 109}, {"atoms": "Si2–Si4", "group": "SiH₃", "length_ang": 2.35, "bond_order": 0.95, "charge": 0.34, "angle_from_the_leaving_atom": 113}]}, {"point": "saddle 1", "what": "Between the two ends of its descents, Si2–F7 forms, H19 moves from F7 to O8 and H20 moves from O8 to F6.", "unstable_mode_per_cm": "52i", "that_mode_mostly_changes": ["Si2–F7"], "free_energy_at_25_C_kJ_per_mol": {"ωB97M-V": 54.3, "PBE0-D3(BJ)": 58.2, "r²SCAN-D4": 48.0, "LC-ωPBE-D3(BJ)": 60.4, "CCSD(T)": 65.3, "ωB97M-V in C-PCM": 54.1}, "energy_without_thermal_terms_by_ωB97M-V_kJ_per_mol": -11.0, "centre": "Si2", "centre's_charge": 1.1, "centre's_neighbours": [{"atoms": "Si2–Si5", "group": "SiH₃, which leaves", "length_ang": 2.34, "bond_order": 0.93, "charge": 0.34}, {"atoms": "Si2–O1", "group": "OH", "length_ang": 1.664, "bond_order": 0.74, "charge": -0.92, "hydrogen_bonds_accepted": 0, "angle_from_the_leaving_atom": 115}, {"atoms": "Si2–O3", "group": "OH", "length_ang": 1.703, "bond_order": 0.66, "charge": -0.89, "hydrogen_bonds_accepted": 1, "angle_from_the_leaving_atom": 102}, {"atoms": "Si2–Si4", "group": "SiH₃", "length_ang": 2.343, "bond_order": 0.92, "charge": 0.33, "angle_from_the_leaving_atom": 118}, {"atoms": "Si2–F7", "group": "F", "length_ang": 2.446, "bond_order": 0.12, "charge": -0.69, "hydrogen_bonds_accepted": 1, "angle_from_the_leaving_atom": 72}], "other_changing_bonds": [{"atoms": "F6–H20", "length_ang": 1.064, "bond_order": 0.49}, {"atoms": "F7–H19", "length_ang": 1.386, "bond_order": 0.22}, {"atoms": "O8–H19", "length_ang": 1.047, "bond_order": 0.62}, {"atoms": "O8–H20", "length_ang": 1.309, "bond_order": 0.34}], "other_imaginary_modes_counted_as_real_per_cm": ["77i"]}, {"point": "intermediate 1", "what": "an adduct", "molecules": "Si₃H₈O₂F⁻ + HF + 2 H₂O", "free_energy_at_25_C_kJ_per_mol": {"ωB97M-V": 35.9, "PBE0-D3(BJ)": 40.8, "r²SCAN-D4": 32.9, "LC-ωPBE-D3(BJ)": 44.0, "CCSD(T)": 44.3, "ωB97M-V in C-PCM": 29.6}, "energy_without_thermal_terms_by_ωB97M-V_kJ_per_mol": -37.3, "centre": "Si2", "centre's_charge": 1.14, "centre's_neighbours": [{"atoms": "Si2–Si5", "group": "SiH₃, which leaves", "length_ang": 2.357, "bond_order": 0.91, "charge": 0.3}, {"atoms": "Si2–O1", "group": "OH", "length_ang": 1.71, "bond_order": 0.66, "charge": -0.87, "hydrogen_bonds_accepted": 1, "angle_from_the_leaving_atom": 119}, {"atoms": "Si2–O3", "group": "OH", "length_ang": 1.802, "bond_order": 0.52, "charge": -0.85, "hydrogen_bonds_accepted": 1, "angle_from_the_leaving_atom": 93}, {"atoms": "Si2–Si4", "group": "SiH₃", "length_ang": 2.36, "bond_order": 0.9, "charge": 0.29, "angle_from_the_leaving_atom": 122}, {"atoms": "Si2–F6", "group": "F", "length_ang": 1.813, "bond_order": 0.4, "charge": -0.68, "hydrogen_bonds_accepted": 0, "angle_from_the_leaving_atom": 86}]}, {"point": "saddle 2", "what": "Between the two ends of its descents, Si2–Si5 breaks.", "unstable_mode_per_cm": "78i", "that_mode_mostly_changes": ["Si2–Si5"], "free_energy_at_25_C_kJ_per_mol": {"ωB97M-V": 61.1, "PBE0-D3(BJ)": 66.2, "r²SCAN-D4": 58.6, "LC-ωPBE-D3(BJ)": 84.9, "CCSD(T)": 70.7, "ωB97M-V in C-PCM": 56.9}, "energy_without_thermal_terms_by_ωB97M-V_kJ_per_mol": -10.3, "centre": "Si2", "centre's_charge": 1.48, "centre's_neighbours": [{"atoms": "Si2–Si5", "group": "SiH₃, which leaves", "length_ang": 3.163, "bond_order": 0.26, "charge": -0.23}, {"atoms": "Si2–O1", "group": "OH", "length_ang": 1.676, "bond_order": 0.69, "charge": -0.87, "hydrogen_bonds_accepted": 1, "angle_from_the_leaving_atom": 82}, {"atoms": "Si2–O3", "group": "OH", "length_ang": 1.638, "bond_order": 0.78, "charge": -0.93, "hydrogen_bonds_accepted": 0, "angle_from_the_leaving_atom": 86}, {"atoms": "Si2–Si4", "group": "SiH₃", "length_ang": 2.323, "bond_order": 0.92, "charge": 0.31, "angle_from_the_leaving_atom": 75}, {"atoms": "Si2–F6", "group": "F", "length_ang": 1.661, "bond_order": 0.54, "charge": -0.62, "hydrogen_bonds_accepted": 0, "angle_from_the_leaving_atom": 175}]}, {"point": "intermediate 2", "what": "an intermediate with the bond broken and a new group on the centre", "molecules": "Si₂H₅O₂F + SiH₃⁻ + HF + 2 H₂O", "free_energy_at_25_C_kJ_per_mol": {"ωB97M-V": 42.2, "PBE0-D3(BJ)": 45.1, "r²SCAN-D4": 33.6, "LC-ωPBE-D3(BJ)": 66.9, "CCSD(T)": 50.1, "ωB97M-V in C-PCM": 37.2}, "energy_without_thermal_terms_by_ωB97M-V_kJ_per_mol": -22.1, "centre": "Si2", "centre's_charge": 1.58, "centre's_neighbours": [{"atoms": "Si2–Si5", "group": "SiH₃, which leaves", "length_ang": 4.158, "bond_order": 0, "charge": -0.23}, {"atoms": "Si2–O1", "group": "OH", "length_ang": 1.637, "bond_order": 0.76, "charge": -0.91, "hydrogen_bonds_accepted": 1, "angle_from_the_leaving_atom": 44}, {"atoms": "Si2–O3", "group": "OH", "length_ang": 1.625, "bond_order": 0.81, "charge": -0.94, "hydrogen_bonds_accepted": 0, "angle_from_the_leaving_atom": 79}, {"atoms": "Si2–Si4", "group": "SiH₃", "length_ang": 2.336, "bond_order": 0.91, "charge": 0.31, "angle_from_the_leaving_atom": 103}, {"atoms": "Si2–F6", "group": "F", "length_ang": 1.631, "bond_order": 0.6, "charge": -0.6, "hydrogen_bonds_accepted": 0, "angle_from_the_leaving_atom": 143}]}, {"point": "saddle 3", "what": "Between the two ends of its descents, H10 moves from O1 to Si5, H18 moves from F7 to O8 and H20 moves from O8 to O1.", "unstable_mode_per_cm": "686i", "that_mode_mostly_changes": ["Si5–H10", "O1–H10"], "free_energy_at_25_C_kJ_per_mol": {"ωB97M-V": 39.6, "PBE0-D3(BJ)": 39.8, "r²SCAN-D4": 24.9, "LC-ωPBE-D3(BJ)": 61.4, "CCSD(T)": 48.6, "ωB97M-V in C-PCM": 35.0}, "energy_without_thermal_terms_by_ωB97M-V_kJ_per_mol": -16.0, "note": "By ωB97M-V, with the thermal terms, it lies under a neighbouring minimum, and so is no barrier from that side.", "centre": "Si2", "centre's_charge": 1.57, "centre's_neighbours": [{"atoms": "Si2–Si5", "group": "SiH₃, which leaves", "length_ang": 4.114, "bond_order": 0, "charge": -0.1}, {"atoms": "Si2–O1", "group": "OH", "length_ang": 1.625, "bond_order": 0.8, "charge": -0.95, "hydrogen_bonds_accepted": 1, "angle_from_the_leaving_atom": 42}, {"atoms": "Si2–O3", "group": "OH", "length_ang": 1.631, "bond_order": 0.8, "charge": -0.94, "hydrogen_bonds_accepted": 0, "angle_from_the_leaving_atom": 79}, {"atoms": "Si2–Si4", "group": "SiH₃", "length_ang": 2.338, "bond_order": 0.91, "charge": 0.3, "angle_from_the_leaving_atom": 107}, {"atoms": "Si2–F6", "group": "F", "length_ang": 1.637, "bond_order": 0.59, "charge": -0.6, "hydrogen_bonds_accepted": 0, "angle_from_the_leaving_atom": 141}], "other_changing_bonds": [{"atoms": "O1–H10", "length_ang": 1.145, "bond_order": 0.48}, {"atoms": "Si5–H10", "length_ang": 1.949, "bond_order": 0.43}, {"atoms": "F7–H18", "length_ang": 1.031, "bond_order": 0.53}, {"atoms": "O8–H18", "length_ang": 1.374, "bond_order": 0.29}]}, {"point": "the products' complex", "molecules": "Si₂H₅O₂F + SiH₄ + F⁻ + 2 H₂O", "free_energy_at_25_C_kJ_per_mol": {"ωB97M-V": -104.7, "PBE0-D3(BJ)": -83.5, "r²SCAN-D4": -103.1, "LC-ωPBE-D3(BJ)": -87.7, "CCSD(T)": -97.8, "ωB97M-V in C-PCM": -104.1}, "energy_without_thermal_terms_by_ωB97M-V_kJ_per_mol": -168.0, "centre": "Si2", "centre's_charge": 1.57, "centre's_neighbours": [{"atoms": "Si2–Si5", "group": "SiH₄, which leaves", "length_ang": 4.089, "bond_order": 0, "charge": 0.57}, {"atoms": "Si2–O1", "group": "OH", "length_ang": 1.628, "bond_order": 0.8, "charge": -0.93, "hydrogen_bonds_accepted": 0}, {"atoms": "Si2–O3", "group": "OH", "length_ang": 1.621, "bond_order": 0.82, "charge": -0.96, "hydrogen_bonds_accepted": 0}, {"atoms": "Si2–Si4", "group": "SiH₃", "length_ang": 2.337, "bond_order": 0.92, "charge": 0.3}, {"atoms": "Si2–F7", "group": "F", "length_ang": 1.639, "bond_order": 0.58, "charge": -0.6, "hydrogen_bonds_accepted": 0}]}], "barrier": {"at_25_C_kJ_per_mol": {"ωB97M-V": 61.1, "PBE0-D3(BJ)": 66.2, "r²SCAN-D4": 58.6, "LC-ωPBE-D3(BJ)": 84.9, "CCSD(T)": 70.7, "ωB97M-V in C-PCM": 56.9}, "range_over_the_methods_kJ_per_mol": 28.0, "that_range_as_percent_of_ωB97M-V's_barrier": 46, "by_ωB97M-V_it_runs": "from the separate reactants to saddle 2", "its_parts_by_ωB97M-V_kJ_per_mol": {"energy_in_a_vacuum": -72.4, "the_continuum": 62.2, "zero_point_energy": 10.2, "thermal_enthalpy": -4.2, "minus_T_times_entropy": 65.4}, "the_same_rise_by_the_structures'_B3LYP-D4_kJ_per_mol": 84.2}, "rates": [{"celsius": 25, "barrier_by_ωB97M-V_kJ_per_mol": 61.1, "log10_of_the_rate_per_second_with_1_mol_per_L_of_etchant": {"ωB97M-V": 2.1, "PBE0-D3(BJ)": 1.2, "r²SCAN-D4": 2.5, "LC-ωPBE-D3(BJ)": -2.1, "CCSD(T)": 0.4, "ωB97M-V in C-PCM": 2.8}, "log10_of_the_dilute_rate_constant_from_the_separate_reactants_by_ωB97M-V_L_per_mol_s": 2.1}, {"celsius": 80, "barrier_by_ωB97M-V_kJ_per_mol": 72.8, "log10_of_the_rate_per_second_with_1_mol_per_L_of_etchant": {"ωB97M-V": 2.1, "PBE0-D3(BJ)": 1.3, "r²SCAN-D4": 2.5, "LC-ωPBE-D3(BJ)": -1.4, "CCSD(T)": 0.7, "ωB97M-V in C-PCM": 2.7}}], "net_reaction": {"about": "That bond's reaction with the neutral reagent, between separate molecules in the continuum with no explicit water, each at 1 mol/L but for water, which is pure. Against eight measured equilibria, ωB97M-V's net reactions are 28 kJ/mol (109%) too favourable for the four in which HF replaces a borate's OH, and 6 (47%) off on average for the rest. Against the NBS tables (Wagman et al., J. Phys. Chem. Ref. Data 11, Suppl. 2, 1982), ωB97M-V in SMD hydrates a lone HF 14 kJ/mol (43%) too weakly, and a water 4 kJ/mol (16%) too strongly, which by itself makes the side with HF too high.", "smiles": "F + O[Si](O)([SiH3])[SiH3] >> O[Si](O)(F)[SiH3] + [SiH4]", "free_energy_at_25_C_kJ_per_mol": {"ωB97M-V": -163.4, "PBE0-D3(BJ)": -140.1, "r²SCAN-D4": -158.7, "LC-ωPBE-D3(BJ)": -147.7, "CCSD(T)": -158.3, "ωB97M-V in C-PCM": -165.0}, "energy_without_thermal_terms_by_ωB97M-V_kJ_per_mol": -156.4}, "other_saddles_or_held_points": {"about": "These are the structures' own B3LYP-D4 energies, with no thermal terms, above the reactants' complex. None is on the paths above.", "list": [{"between": ["intermediate 1", "an adduct"], "is_a_saddle": true, "energy_kJ_per_mol": 48.0, "changing_bonds_ang": ["O–H 1.22", "F–H 1.29", "O–H 1.09", "O–H 1.21"]}, {"between": ["the reactants' complex", "an adduct"], "is_a_saddle": true, "energy_kJ_per_mol": 67.7, "changing_bonds_ang": ["Si–F 2.61", "O–H 1.44", "F–H 1.00"]}, {"between": ["intermediate 2", "an adduct"], "is_a_saddle": true, "energy_kJ_per_mol": 77.9, "changing_bonds_ang": ["Si–Si 3.12", "O–H 1.39", "F–H 1.02"]}]}, "starts_in_the_search": 8949, "series": ["Si–SiH₃, with OH or SiH₃ on the centre, in which what changes is the number of SiH₃ groups on the centre", "Si(SiH₃)–SiH₃, with H or OH on the centre, in which what changes is the number of OH groups on the centre", "Si(SiH₃)–SiH₃, with OH or F on the centre, in which what changes is the number of F groups on the centre", "M(OH)₂ with two M′H₃ groups, one of which leaves, in which what changes is the elements M and M′", "Si(SiH₃)(OH)₂–SiH₃ with each etchant"], "structures_ang": {"the separate cluster": ["O -1.272 -1.494 0.429", "Si -0.250 -0.180 0.429", "O -0.117 0.490 1.946", "Si -1.259 1.321 -1.077", "Si 1.951 -0.820 -0.104", "H -1.014 -2.288 0.924", "H -0.899 0.903 2.347", "H -2.605 1.724 -0.587", "H -0.422 2.542 -1.217", "H -1.409 0.693 -2.417", "H 2.867 0.349 -0.034", "H 1.998 -1.378 -1.482", "H 2.433 -1.861 0.844"], "the reactants' complex": ["O 0.978 1.532 -0.363", "Si -0.110 0.613 -1.202", "O 0.582 -0.724 -1.890", "Si -0.859 1.941 -2.991", "Si -1.854 -0.063 0.240", "F 1.336 0.855 2.096", "F -0.299 1.694 3.551", "O 1.604 -1.759 2.132", "O 0.919 -2.823 -0.265", "H 1.150 1.289 0.591", "H 0.717 -1.522 -1.306", "H -1.847 1.198 -3.820", "H 0.272 2.346 -3.871", "H -1.519 3.176 -2.488", "H -1.365 -0.941 1.337", "H -2.887 -0.820 -0.521", "H -2.521 1.116 0.856", "H 0.410 1.330 2.919", "H 1.528 -0.769 2.129", "H 2.526 -1.943 2.367", "H 0.074 -3.277 -0.124", "H 1.163 -2.450 0.624"], "saddle 1": ["O -0.014 -1.487 1.213", "Si -0.631 -0.393 0.121", "O -2.275 -0.393 0.566", "Si -0.551 -1.152 -2.094", "Si -0.027 1.832 0.528", "F 2.597 -2.135 1.899", "F 1.641 -0.050 -0.721", "O 3.583 -0.341 0.708", "O -3.792 1.636 -0.587", "H 0.945 -1.656 1.288", "H -2.760 -1.228 0.464", "H -0.255 -0.044 -3.042", "H 0.461 -2.224 -2.294", "H -1.862 -1.728 -2.530", "H 1.195 1.916 1.372", "H 0.218 2.577 -0.735", "H -1.094 2.586 1.257", "H 3.681 0.439 1.276", "H 2.773 -0.148 0.074", "H 3.093 -1.330 1.410", "H -3.281 0.914 -0.155", "H -3.645 2.407 -0.020"], "intermediate 1": ["O -0.750 -0.471 -1.364", "Si 0.650 0.236 -0.682", "O 0.426 -0.706 0.838", "Si 0.445 2.360 0.325", "Si 2.753 -0.734 -1.118", "F 0.894 1.138 -2.235", "F 0.420 -3.094 0.789", "O -1.833 -0.076 2.313", "O -3.128 -0.526 -0.047", "H -0.906 -0.162 -2.269", "H -0.337 -0.437 1.404", "H -0.642 3.157 -0.318", "H 0.163 2.359 1.791", "H 1.700 3.148 0.142", "H 3.235 -1.732 -0.119", "H 2.760 -1.419 -2.445", "H 3.804 0.324 -1.196", "H 0.424 -2.049 0.805", "H -1.898 0.868 2.524", "H -2.413 -0.206 1.522", "H -3.488 -1.424 -0.103", "H -2.279 -0.554 -0.559"], "saddle 2": ["O -0.773 -1.409 0.284", "Si -1.080 0.135 0.859", "O -0.861 1.342 -0.227", "Si -0.726 0.595 3.109", "Si 2.066 0.152 1.193", "F -2.734 0.016 0.782", "F 0.199 -0.807 -3.589", "O 1.064 1.349 -2.114", "O -1.400 -2.036 -2.264", "H 0.180 -1.601 0.353", "H -0.085 1.348 -0.846", "H -1.974 0.972 3.846", "H -0.177 -0.610 3.782", "H 0.230 1.721 3.271", "H 3.043 -0.487 0.213", "H 2.485 1.602 1.009", "H 2.831 -0.138 2.477", "H -0.493 -1.320 -3.034", "H 0.954 2.139 -2.665", "H 0.791 0.602 -2.689", "H -2.308 -1.742 -2.444", "H -1.231 -1.824 -1.306"], "intermediate 2": ["O -0.720 -0.702 0.551", "Si -1.352 0.804 0.678", "O -0.528 1.910 -0.181", "Si -1.613 1.552 2.876", "Si 2.465 -0.847 0.722", "F -2.839 0.643 0.027", "F -0.246 -0.864 -3.434", "O -1.269 -2.137 -1.658", "O 1.136 1.106 -2.087", "H 0.320 -0.797 0.670", "H 0.078 1.619 -0.927", "H -2.211 2.912 2.906", "H -2.491 0.624 3.636", "H -0.281 1.597 3.533", "H 3.318 -2.107 0.680", "H 3.082 -0.167 -0.506", "H 3.264 -0.085 1.771", "H -0.674 -1.423 -2.688", "H -0.865 -3.015 -1.569", "H -1.076 -1.659 -0.805", "H 0.681 0.412 -2.611", "H 1.819 0.625 -1.582"], "saddle 3": ["O -0.654 -0.675 0.592", "Si -1.316 0.806 0.684", "O -0.472 1.940 -0.132", "Si -1.681 1.563 2.866", "Si 2.429 -0.897 0.633", "F -2.782 0.666 -0.031", "F -0.328 -0.840 -3.375", "O -1.175 -2.156 -1.549", "O 1.110 1.149 -2.135", "H 0.484 -0.772 0.658", "H 0.105 1.661 -0.901", "H -2.291 2.919 2.876", "H -2.584 0.631 3.592", "H -0.383 1.621 3.589", "H 3.145 -2.232 0.563", "H 3.064 -0.231 -0.584", "H 3.249 -0.223 1.716", "H -0.684 -1.421 -2.601", "H -0.686 -2.990 -1.459", "H -0.996 -1.640 -0.709", "H 0.626 0.451 -2.626", "H 1.820 0.670 -1.668"], "the products' complex": ["O -1.069 1.024 0.944", "Si 0.360 1.777 0.737", "O 1.648 0.814 0.935", "Si 0.444 2.905 -1.309", "Si -1.447 -0.914 -1.757", "F 1.466 -1.450 1.974", "F 0.446 2.940 1.888", "O 1.706 -3.140 -0.020", "O -1.084 -1.272 2.278", "H -1.127 0.162 1.454", "H 1.586 -0.109 1.370", "H 1.587 3.855 -1.315", "H 0.624 1.942 -2.425", "H -0.809 3.671 -1.537", "H -1.597 -1.753 -2.975", "H -2.229 -1.521 -0.655", "H -0.013 -0.856 -1.388", "H 1.452 -2.636 -0.808", "H -1.508 -1.952 1.732", "H -1.951 0.449 -2.049", "H 1.617 -2.493 0.728", "H -0.101 -1.443 2.197"]}, "run_times": ["search by a learned potential (OrbMol-v2) plus a model of solvation, 3 runs (9 to 22 atoms): 25 to 1,129 s each on 16 vCPUs (AMD EPYC).", "convergence of saddles, with the descents to their ends, by B3LYP-D4 in C-PCM water, in PySCF, 9 runs (22 atoms): 264 to 961 s each on 8 vCPUs (AMD EPYC, Intel Xeon).", "relaxation of the lowest candidates by B3LYP-D4 in C-PCM water, in PySCF, 4 runs (22 atoms): 237 to 312 s each on 8 vCPUs (Intel Xeon).", "vibrations by B3LYP-D4 in C-PCM water, in PySCF, 7 runs (22 atoms): 421 to 573 s each on 16 vCPUs (AMD EPYC, Intel Xeon).", "def2-TZVPD single points in PySCF, in four functionals in SMD water, and in ωB97M-V also in C-PCM and a vacuum, 16 runs (2 to 22 atoms): 11 to 650 s each on 4 vCPUs (AMD EPYC, Intel Xeon).", "relaxation of the lowest candidates by B3LYP-D4 in C-PCM water, in PySCF, 5 runs (2 to 13 atoms): 12 to 106 s each on 4 vCPUs (AMD EPYC).", "vibrations by B3LYP-D4 in C-PCM water, in PySCF, 5 runs (2 to 13 atoms): 7 to 368 s each on 4 vCPUs (AMD EPYC).", "search by a learned potential (OrbMol-v2) plus a model of solvation, 3 runs (2 to 10 atoms): 11 to 263 s each on 4 vCPUs (AMD EPYC)."]}